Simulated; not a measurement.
{"film": "amorphous SiO₂ of ordinary density, built by bond switching", "guest": "Co", "charge": "0", "method": "Plane-wave PAW DFT in our DFT code, at Γ, in fixed periodic cells with one added atom of the guest. Many starts were proposed by a learned potential, and r²SCAN found every structure here, with a cutoff of 330 eV, coarse grids and a held total spin. Energies are single points at those structures, with a free spin and the program's search for lower electronic states, in r²SCAN, r²SCAN+rVV10 and PBEsol at 570 eV, and in HSE06 and DD-PBE0 at 510 eV. (The cutoffs are smooth, and the program's warnings quote their upper ends, 10% higher.) Another method may prefer another site, spin or path than r²SCAN's. DD-PBE0 is PBE0 with 1/ε∞ of exact exchange, here 0.47. A full shell with a wide gap was tested for a magnetic state only in r²SCAN. There is no spin–orbit coupling, and no thermal or zero-point term. A cell's highest filled and lowest empty Kohn–Sham levels are given where they lie at the guest, shifted for its images, which can put them outside the gap.", "cells": "The film is modelled by 5 periodic cells, with no surface, which were chosen from 12 for a low energy and a wide gap. Each was built from chosen groups, with no dangling bond, by Wooten, Winer and Weaire's bond switching on our own rough springs, at a chosen 2.2 g/cm³, so its chemistry is assumed, and a deposited film has more defects. The learned potential PET-MAD-S 1.6 then relaxed each, with or without a brief anneal, and kept whichever of 50 or more local disturbances lowered it, and r²SCAN+rVV10 relaxed it to zero stress. This record uses 2 of them.", "check_against_measurements": "This film and charge haven't been checked. In the method's main check, which it missed, singly charged ions' barriers in SiO₂ and As₂Se₃ were about a quarter too low. Six looser comparisons were from 56% too low to 31% too high, and four disputed or doubtful measurements were missed by factors of 2 to 9.", "known_errors": "Cells' barriers scatter by a median 21% of their mean. A missed chain leaves a barrier too high, and a missed site too low. Searched twice as hard from another seed, 11 barriers under 2.8 eV moved by a mean of 7% (37% at worst). Higher ones are usually too high: 11 moved by a mean of 12% (39% at worst), mostly downwards. The RPA, at r²SCAN's structures, differed from 113 full shells' barriers by a mean of 4%, and VASP's r²SCAN from 14 barriers by 1%. In cells four times as large, 9 barriers at charge +1 moved by a mean of 1.4%, and 3 other saddles weren't found again. Real films have rarer and deeper traps, and other defects, than a few small cells do.", "film_alone": {"atoms_in_a_cell": {"Si": 36, "O": 72}, "density_g_per_cm3": 2.27, "r²SCAN_permittivity_at_Γ_as_a_median_of_three_cells": {"static": 3.81, "optical": 2.13}, "gap_at_Γ_eV": {"r²SCAN": 6.45, "r²SCAN+rVV10": 6.32, "PBEsol": 5.72, "HSE06": 7.55, "DD-PBE0": 10.63}}, "definitions": "A cell's barrier is the highest top on the lowest chain of hops found that takes the guest from its lowest site to a site at least 10 Å away, and counts from the lowest site. The search, in r²SCAN, pulled the guest from the low sites in many directions, ran elastic bands between some of them, converged the saddles that mattered, and relaxed to both sides of each. The other methods were run only at the first site and r²SCAN's one or two highest tops, so they can miss their own highest. It's that atom's own barrier, with no field and no other defect. The charge is the whole cell's, and the barrier has no correction for its images. The film's strain energy is that of its atoms as they stand, with the guest taken away, over the untouched film. Its lasting change compares the last site with the first, each emptied and relaxed. Two of the film's atoms count as bonded up to 0.33 Å over their covalent radii's sum, unless both are Si, Ge, B or P and they share two or more N, O or C neighbours. A bond is listed as broken or made only if their distance also changes by over 0.5 Å, and a metal's contacts with metals, Si or Ge aren't listed.", "this_charge's_mean_energy_over_the_stablest_at_mid-gap_eV": {"r²SCAN": 0.84, "HSE06": 1.5}, "mean_barrier_eV": {"r²SCAN": 1.33, "r²SCAN+rVV10": 1.29, "PBEsol": 1.89, "HSE06": 1.11, "DD-PBE0": 0.83}, "methods_spread_percent_of_r²SCAN's": 80, "methods_agree_on_the_cells'_order": true, "rates": {"about": "log₁₀ of the rate a second of such a move, from each method's mean barrier, with an assumed prefactor of 10¹³ a second, no field, and the film and the charge unchanged. An error of 0.2 eV is 1.5 powers of ten at 400 °C.", "100 °C": {"r²SCAN": -5.0, "r²SCAN+rVV10": -4.4, "PBEsol": -12.5, "HSE06": -2.0, "DD-PBE0": 1.8, "r²SCAN's_slowest_and_fastest_cells": [-12.9, 3.0]}, "400 °C": {"r²SCAN": 3.0, "r²SCAN+rVV10": 3.3, "PBEsol": -1.2, "HSE06": 4.7, "DD-PBE0": 6.8, "r²SCAN's_slowest_and_fastest_cells": [-1.3, 7.5]}}, "by_cell": {"cell 1": {"search": "222 pulls and 8 bands met 111 sites and 38 converged saddles, in 6,911 force calls, of which the last 3,743 gained little or nothing.", "barrier_eV": {"r²SCAN": 0.74, "r²SCAN+rVV10": 0.69, "PBEsol": 1.41, "HSE06": 0.5, "DD-PBE0": 0.26}, "r²SCAN": {"lowest_site": {"film's_bonds_changed": {"broken": {"Si–O": 1}}, "neighbours_Å": "O 1.75, O 2.02, Si 2.18, O 2.44", "guest's_Bader_charge_e": 0.52, "cell's_moment_μB": 1.0, "guest's_Hirshfeld_moment_μB": 1.11, "highest_filled_level": {"over_the_film's_valence_edge_eV": 2.95, "share_on_the_guest": 0.82}, "lowest_empty_level": {"over_the_film's_valence_edge_eV": 4.98, "share_on_the_guest": 0.51}, "film's_strain_energy_eV": 5.38, "atoms_within_3.6_Å_of_the_guest_xyz": "O -0.46 1.20 -1.19; O -0.28 -1.83 0.80; Si -0.64 1.10 1.78; O -0.41 -1.71 -1.69; Si -1.39 -2.09 -0.44; O -1.47 -0.14 2.47; O -2.72 -1.19 -0.30; Si -0.48 2.76 -1.43; O 0.49 1.68 2.81; O -1.80 2.26 1.76; O 2.27 -1.70 -1.92; Si 0.23 -2.70 2.11; Si 0.90 -2.49 -2.29"}, "highest_top": {"distance_from_the_lowest_site_Å": 1.1, "film's_bonds_changed_since_then": {"made": {"Si–O": 1}}, "neighbours_Å": "O 2.17, O 2.49", "guest's_Bader_charge_e": 0.25, "cell's_moment_μB": 3.0, "guest's_Hirshfeld_moment_μB": 2.49, "highest_filled_level": {"over_the_film's_valence_edge_eV": 5.05, "share_on_the_guest": 0.53}, "film's_strain_energy_eV": 0.14, "atoms_within_3.6_Å_of_the_guest_xyz": "O -1.53 1.50 0.32; O 1.18 -1.62 -1.49; O -1.50 -1.56 -1.40; O -1.34 -1.95 1.08; Si -1.79 1.55 1.97; Si -0.20 -2.30 -2.04; Si -2.42 -2.00 -0.13; Si -1.54 2.80 -0.73; O -2.38 0.15 2.53; O -0.83 2.59 -2.18; O -0.53 2.07 2.82; O 3.35 1.01 0.72; O 1.69 3.10 0.61"}, "hops": [{"top_eV": 0.74, "neighbours_at_the_top_Å": "O 2.17, O 2.49", "next_site_eV": 0.34, "neighbours_there_Å": "O 1.81, O 2.06, Si 2.26", "guest_moves_Å": 0.9, "film's_largest_move_Å": 1.6, "lesser_sites_passed": 1}, {"top_eV": 0.54, "neighbours_at_the_top_Å": "O 2.26", "next_site_eV": 0.45, "neighbours_there_Å": "O 2.16", "guest_moves_Å": 5.5, "film's_largest_move_Å": 0.6, "lesser_sites_passed": 4}, {"top_eV": 0.52, "neighbours_at_the_top_Å": "O 2.31", "next_site_eV": 0.45, "neighbours_there_Å": "O 2.24, O 2.28", "guest_moves_Å": 3.6, "film's_largest_move_Å": 0.1, "lesser_sites_passed": 1}, {"top_eV": 0.6, "neighbours_at_the_top_Å": "O 2.38, O 2.40", "next_site_eV": 0.56, "neighbours_there_Å": "O 2.15", "guest_moves_Å": 5.0, "film's_largest_move_Å": 0.1, "lesser_sites_passed": 4}], "film's_bonds_changed_at_the_end": {"made": {"Si–O": 1}}, "lasting_change_in_the_film_eV": 0.0}}, "cell 2": {"search": "185 pulls and 12 bands met 103 sites and 26 converged saddles, in 7,015 force calls, of which the last 4,182 gained little or nothing.", "barrier_eV": {"r²SCAN": 1.92, "r²SCAN+rVV10": 1.89, "PBEsol": 2.37, "HSE06": 1.72, "DD-PBE0": 1.4}, "r²SCAN": {"lowest_site": {"film's_bonds_changed": {"broken": {"Si–O": 1}}, "neighbours_Å": "O 1.75, O 1.90, Si 2.15", "guest's_Bader_charge_e": 0.35, "cell's_moment_μB": 1.0, "guest's_Hirshfeld_moment_μB": 1.08, "highest_filled_level": {"over_the_film's_valence_edge_eV": 3.26, "share_on_the_guest": 0.88}, "lowest_empty_level": {"over_the_film's_valence_edge_eV": 5.51, "share_on_the_guest": 0.49}, "film's_strain_energy_eV": 4.56, "atoms_within_3.6_Å_of_the_guest_xyz": "O -1.27 -1.05 -0.61; O 1.40 1.25 0.30; Si 1.31 -1.64 0.48; O -0.38 2.79 -0.82; Si 1.19 2.71 -0.43; O 2.80 -0.94 0.68; Si 2.79 0.64 1.02; O 1.36 -2.69 -0.74; Si -2.25 -1.44 -1.78; O 1.04 -2.62 1.76; O -1.65 2.82 1.44"}, "highest_top": {"distance_from_the_lowest_site_Å": 8.7, "film's_bonds_changed_since_then": {"made": {"Si–O": 1}}, "neighbours_Å": "O 2.14, O 2.31", "guest's_Bader_charge_e": 0.36, "cell's_moment_μB": 3.0, "guest's_Hirshfeld_moment_μB": 2.39, "highest_filled_level": {"over_the_film's_valence_edge_eV": 4.69, "share_on_the_guest": 0.46}, "film's_strain_energy_eV": 0.9, "atoms_within_3.6_Å_of_the_guest_xyz": "O -0.22 1.86 1.04; O 0.69 -0.23 -2.19; Si -1.69 1.16 1.54; O 2.59 0.24 -0.57; O 0.04 -2.74 0.62; O -2.73 1.22 0.30; O 2.09 1.11 1.97; Si 2.25 0.23 -2.16; O -1.76 -0.03 2.68; Si 0.98 2.26 2.04; O 2.50 -1.93 1.06; O -2.88 -0.65 -1.71; Si -1.48 -3.21 0.29; Si 3.46 -0.81 0.37"}, "hops": [{"top_eV": 1.55, "neighbours_at_the_top_Å": "O 2.19, O 2.49, Si 2.56", "next_site_eV": 1.54, "neighbours_there_Å": "O 1.88, O 1.93, Si 2.16", "guest_moves_Å": 3.0, "film's_largest_move_Å": 1.0, "lesser_sites_passed": 1}, {"top_eV": 1.53, "neighbours_at_the_top_Å": "O 2.32, O 2.45", "next_site_eV": 1.23, "neighbours_there_Å": "O 1.92, O 2.13, Si 2.24", "guest_moves_Å": 5.0, "film's_largest_move_Å": 0.9, "lesser_sites_passed": 5}, {"top_eV": 1.74, "neighbours_at_the_top_Å": "O 2.10, O 2.33, Si 2.59", "next_site_eV": 1.68, "neighbours_there_Å": "O 2.00, O 2.01", "guest_moves_Å": 3.4, "film's_largest_move_Å": 0.8, "lesser_sites_passed": 2}, {"top_eV": 1.92, "neighbours_at_the_top_Å": "O 2.14, O 2.31", "next_site_eV": 1.43, "neighbours_there_Å": "O 1.91, O 2.00, Si 2.21", "guest_moves_Å": 3.1, "film's_largest_move_Å": 0.5, "lesser_sites_passed": 3}], "film's_bonds_changed_at_the_end": {"made": {"Si–O": 1}}, "lasting_change_in_the_film_eV": 0.0}}}, "doubts": ["Some of these results are doubtful; see the notes after them."], "notes_on_the_results": {"doubts": ["At the lowest site in cell 1, the state in DD-PBE0 has a moment of about 3 μB, but the structure was found with 1.", "At the highest top in cell 1, the state in r²SCAN, r²SCAN+rVV10, PBEsol, HSE06 and DD-PBE0 has a moment of about 3 μB, but the structure was found with 1.", "In cell 1 the single points put the barrier far from the search's own, so an electronic state probably differs.", "At the highest top in cell 2, the state in r²SCAN, r²SCAN+rVV10, HSE06 and DD-PBE0 has a moment of about 3 μB, but the structure was found with 1.", "At the highest top in cell 2, the program questions the state or energy in PBEsol (changed_orbitals)."]}, "run_times": ["further relaxations at one charge, in r²SCAN at the searches' cutoff, in our DFT code, 2 runs (109 atoms): 196 to 205 s each on one H100.", "a stretch of the search for hops, in r²SCAN at the searches' cutoff, in our DFT code, 2 runs (109 atoms): 2,941 to 3,371 s each on one H100.", "single points in r²SCAN, with the search for lower states, in our DFT code, 6 runs (108 to 109 atoms): 356 to 1,307 s each on 8 vCPUs (AMD EPYC, AMD EPYC 9755, Intel Xeon).", "single points in r²SCAN, then r²SCAN+rVV10, then PBEsol, with the search for lower states, in our DFT code, 6 runs (109 atoms): 472 to 1,386 s each on 8 vCPUs (AMD EPYC, Intel Xeon).", "single points in HSE06, then DD-PBE0, with the search for lower states, in our DFT code (109 atoms): 2,506 s on 16 vCPUs (Intel Xeon).", "single points in HSE06, then DD-PBE0, with the search for lower states, in our DFT code, 5 runs (109 atoms): 50 to 95 s each on one H100.", "relaxations of the film with the guest taken out, in r²SCAN at the searches' cutoff, in our DFT code, 2 runs (108 atoms): 205 to 261 s each on 4 vCPUs (AMD EPYC 9755, Intel Xeon).", "bands that could complete a lower chain, in r²SCAN at the searches' cutoff, in our DFT code (109 atoms): 93 s on one H100."]}